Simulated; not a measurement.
{"material": "amorphous SiO₂/largely crystalline HfO₂ with an oxide layer of 50% Ba and 50% Tl, at 10.9×10¹⁴ cations/cm²", "family": "thinner and thicker dipole layers between amorphous silica and largely crystalline hafnia", "design": {"dopant": "Tl", "codopant": "Ba", "share": 50, "cations": 12}, "added_cations_1e14_per_cm2": {"Ba": 5.44, "Tl": 5.44}, "method": "Learned potentials made this structure. NEP89 quenched the two films, and PET-MAD relaxed them, and then, with every mass set to 25 u, melted the middle of the stack at 5000 K, held it at 3200 K for 4.5 ps, cooled it to 1400 K in 9 ps and then to 100 K, and relaxed it. r²SCAN at 500 eV (PAW, Γ point, dipole correction) then relaxed it for up to 12 steps, towards 0.12 eV/Å. Atoms tagged 0 stayed where the potentials put them, and those tagged 2 moved as one body. The undoped stacks' and crystalline oxides' values were calculated beforehand in the DFT code, with the same PAW files. A threshold shift is the vacuum step of a blank, which is the same stack with a layer of HfO₂, less this stack's. The blank's layer has as many cations as this one. What HSE06 adds to the blank is taken from a blank with eight. No cell was tested for whether bonds still join the silica to the hafnia.", "check_against_measurements": "At this dose the method failed its check. With La, Al and Y, mean shifts from the blank were 0.37 V off, where predicting no shift gives 0.29, though the three came out in the measured order. From the stack with no layer, which wasn't the check's zero, they were 0.20 V off. The measured values were interpolated or scaled from other doses, and the other elements and quantities are unchecked at this one. No measured shift was compared for Ba. No measured shift was compared for Tl.", "limits": "There is no silicon channel, gate metal or fixed charge, and the layer was put at the interface by hand. The potentials have no explicit long-range electrostatics. PET-MAD's energies favour large dipoles more than r²SCAN's do, so it probably exaggerates differences between layers. The slab's free faces can set its gap. The melt's height is fixed by an assumed volume for each oxide, which the added thickness mostly repeats.", "note": "This is one small glass. Its step scatters from glass to glass by 0.6 to 1.2 V, depending on the layer, so only the mean of many is a prediction. A state's shares are as the DFT code divides it among the atoms, and another division would give other shares.", "zero_of_the_shifts": "The blank only adds HfO₂ to HfO₂, which should shift nothing, yet its vacuum step lies 0.41 ± 0.05 V from that of the stack with no layer, for an unknown cause. So the zero of these shifts is unsure by about that much, and those from the blank were mostly more negative than the measured ones.", "threshold_shift_of_all_cells_V": {"mean": -1.543, "standard_error": 0.081, "cells": 124, "mean_from_the_stack_with_no_layer": -1.138}, "r2SCAN": {"vacuum_step_hafnia_less_silica_eV": 0.417, "slab_gap_eV": 2.514, "highest_filled_state_shares": {"O": 0.78, "Si": 0.0, "Hf": 0.03, "Ba": 0.02, "Tl": 0.16}, "lowest_empty_state_shares": {"O": 0.28, "Si": 0.01, "Hf": 0.01, "Ba": 0.08, "Tl": 0.62}, "threshold_shift_V": -1.669, "largest_force_left_eV_per_angstrom": 0.09, "dopants": {"Ba": {"effective_coordination_number": 5.33, "oxygen_bond_angstrom": 2.703, "share_of_its_oxygens_on_Si": 0.39, "share_of_its_oxygens_on_Hf": 0.61}, "Tl": {"effective_coordination_number": 3.34, "oxygen_bond_angstrom": 2.531, "share_of_its_oxygens_on_Si": 0.81, "share_of_its_oxygens_on_Hf": 0.19}}, "Si_O_Si_bridges": 44, "oxygens_on_one_Si": 9, "O_O_bonds": 0}, "structure_from_the_learned_potentials": {"cell_angstrom": [10.5, 10.5, 31.0], "elements": "O O O O Si O O Si Si Si O O Si O O O O Si Si O O O O O Si Si O Si O O O O O Si Si Si O Si Si Si Si O O O O O O Si O O O O O O O O O O Si Si Si O O Si O O Si O O O Si O O O Hf O O Hf O O O Hf O O Hf O Hf Hf O O O O Hf Hf Hf O O O Hf Hf O O O O O O O Hf Hf Hf Hf O O Hf Hf O O O O Hf O O Hf Hf O Hf O Hf O O O Hf O O O O O O Hf O O O O O Ba Ba O O Ba Tl Ba O Tl Tl O O Tl Ba O O Ba O O Tl Tl", "tags": "010010111110011101101110100110101000000001110010011010100001000001101110212112121222212221121112211222222211111112221111121121121212121222221211111111111111111111111", "positions_angstrom": [[6.782, 2.084, 7.539], [4.376, 8.057, 11.851], [2.41, 1.189, 8.337], [6.141, 0.869, 5.3], [6.535, 5.001, 13.093], [6.708, 7.78, 6.568], [8.237, 8.819, 15.022], [0.17, 0.7, 11.557], [9.594, 6.456, 9.252], [4.762, 9.216, 12.969], [2.477, 3.329, 12.466], [4.824, 8.987, 5.421], [7.979, 6.825, 6.986], [4.566, 2.102, 11.903], [3.564, 9.997, 13.639], [10.406, 7.493, 10.111], [10.348, 5.186, 8.221], [2.575, 0.271, 9.686], [4.726, 6.534, 11.399], [9.706, 1.882, 7.942], [1.598, 0.876, 10.795], [5.85, 8.598, 14.004], [8.951, 5.379, 10.345], [5.014, 4.557, 7.737], [5.164, 0.903, 11.065], [10.426, 5.354, 6.606], [1.465, 5.712, 6.154], [9.148, 5.172, 11.98], [2.176, 9.26, 9.334], [2.702, 5.34, 8.432], [0.19, 1.9, 12.641], [10.083, 3.88, 6.05], [0.072, 4.425, 12.34], [9.359, 0.531, 8.776], [7.016, 2.098, 5.927], [4.957, 0.007, 6.028], [5.346, 5.989, 5.478], [6.513, 0.741, 8.396], [1.21, 9.049, 8.06], [5.143, 7.518, 6.088], [9.977, 2.309, 6.395], [4.778, 6.241, 9.789], [10.454, 9.823, 12.32], [5.235, 4.009, 13.042], [9.336, 6.486, 6.111], [7.905, 10.429, 8.415], [4.044, 0.135, 10.225], [2.366, 6.455, 7.305], [0.948, 1.643, 6.061], [5.753, 10.298, 12.124], [6.272, 1.209, 9.929], [7.331, 5.355, 7.175], [9.16, 6.574, 12.751], [8.602, 1.874, 5.587], [4.005, 3.739, 10.167], [1.222, 7.476, 7.85], [6.362, 3.542, 5.526], [3.753, 7.246, 6.951], [2.174, 0.802, 6.741], [0.972, 3.269, 13.135], [5.979, 4.816, 6.456], [10.334, 9.829, 8.335], [5.356, 10.391, 7.625], [4.13, 4.898, 9.053], [1.809, 9.721, 6.712], [7.868, 4.272, 12.482], [3.97, 3.734, 11.888], [3.577, 0.885, 5.92], [9.519, 0.863, 10.369], [6.199, 6.248, 12.057], [6.684, 9.062, 15.407], [8.545, 7.534, 8.306], [7.644, 5.633, 23.874], [7.519, 4.644, 21.125], [2.392, 6.752, 24.171], [5.778, 9.363, 21.463], [2.517, 4.557, 18.522], [9.394, 1.501, 24.172], [9.369, 7.438, 21.989], [7.641, 8.159, 23.682], [6.791, 5.468, 14.591], [4.142, 4.169, 25.271], [4.134, 2.912, 23.688], [5.892, 8.125, 25.633], [2.391, 1.504, 24.172], [7.95, 2.194, 19.701], [5.894, 6.751, 24.165], [4.141, 9.418, 25.268], [2.394, 5.318, 25.7], [0.326, 4.634, 20.652], [0.308, 9.825, 20.464], [0.639, 8.159, 23.684], [5.998, 5.729, 20.318], [2.311, 0.122, 20.077], [4.063, 2.647, 21.476], [5.895, 5.317, 25.694], [0.64, 2.91, 23.689], [3.823, 9.21, 19.619], [7.502, 8.326, 21.442], [5.893, 1.501, 24.17], [9.393, 2.874, 25.642], [2.39, 8.126, 25.64], [5.892, 0.065, 25.697], [2.393, 0.067, 25.698], [4.142, 0.386, 23.878], [7.642, 2.909, 23.686], [5.888, 6.86, 22.036], [6.51, 6.05, 16.494], [7.578, 2.776, 21.554], [0.83, 2.98, 21.576], [4.132, 8.244, 21.411], [8.471, 6.116, 16.862], [5.887, 1.85, 22.032], [0.642, 9.414, 25.269], [7.643, 9.414, 25.267], [9.393, 0.064, 25.699], [4.614, 5.148, 16.4], [2.308, 6.833, 22.013], [4.995, 3.888, 20.154], [9.468, 0.79, 19.818], [0.928, 7.165, 19.728], [7.643, 0.384, 23.88], [2.148, 5.608, 20.246], [4.386, 4.046, 18.066], [9.391, 8.123, 25.637], [0.72, 8.161, 21.521], [2.616, 4.076, 21.545], [7.644, 4.167, 25.267], [3.804, 1.482, 19.917], [9.391, 5.316, 25.696], [0.781, 1.892, 19.872], [0.643, 4.166, 25.273], [2.335, 1.582, 22.055], [5.891, 2.877, 25.638], [9.588, 0.559, 17.936], [0.643, 0.383, 23.879], [0.644, 5.631, 23.88], [2.391, 2.876, 25.644], [9.394, 6.75, 24.167], [4.134, 8.161, 23.684], [9.433, 1.934, 21.959], [4.141, 5.635, 23.879], [7.372, 7.145, 19.802], [2.456, 9.358, 21.734], [5.8, 0.254, 18.799], [8.998, 4.78, 18.94], [4.096, 6.532, 20.08], [8.16, 9.771, 20.189], [1.299, 2.042, 17.238], [1.313, 7.517, 11.944], [9.328, 8.496, 18.062], [6.294, 5.08, 18.31], [2.855, 8.23, 17.663], [2.744, 5.628, 14.94], [6.19, 7.992, 16.572], [1.96, 10.367, 18.134], [1.225, 9.969, 14.485], [8.118, 8.72, 12.127], [4.294, 2.351, 17.179], [1.131, 3.34, 14.711], [4.842, 1.744, 14.782], [3.639, 5.47, 11.949], [6.237, 0.015, 15.905], [0.993, 3.493, 9.744], [9.861, 6.922, 15.047]]}, "structure_after_r2SCAN": {"cell_angstrom": [10.5, 10.5, 31.0], "elements": "O O O O Si O O Si Si Si O O Si O O O O Si Si O O O O O Si Si O Si O O O O O Si Si Si O Si Si Si Si O O O O O O Si O O O O O O O O O O Si Si Si O O Si O O Si O O O Si O O O Hf O O Hf O O O Hf O O Hf O Hf Hf O O O O Hf Hf Hf O O O Hf Hf O O O O O O O Hf Hf Hf Hf O O Hf Hf O O O O Hf O O Hf Hf O Hf O Hf O O O Hf O O O O O O Hf O O O O O Ba Ba O O Ba Tl Ba O Tl Tl O O Tl Ba O O Ba O O Tl Tl", "tags": "010010111110011101101110100110101000000001110010011010100001000001101110212112121222212221121112211222222211111112221111121121121212121222221211111111111111111111111", "positions_angstrom": [[6.782, 2.084, 7.539], [4.306, 8.063, 11.763], [2.41, 1.189, 8.337], [6.141, 0.869, 5.3], [6.495, 4.998, 13.037], [6.708, 7.78, 6.568], [8.049, 8.852, 14.904], [0.154, 0.686, 11.558], [9.59, 6.456, 9.245], [4.64, 9.213, 12.905], [2.437, 3.326, 12.432], [4.824, 8.987, 5.421], [7.979, 6.825, 6.986], [4.504, 2.096, 11.855], [3.408, 10.002, 13.494], [10.466, 7.447, 10.085], [10.348, 5.186, 8.221], [2.567, 0.263, 9.686], [4.688, 6.539, 11.366], [9.706, 1.882, 7.942], [1.59, 0.852, 10.798], [5.648, 8.551, 13.984], [8.885, 5.401, 10.3], [5.014, 4.557, 7.737], [5.138, 0.899, 11.05], [10.426, 5.354, 6.606], [1.465, 5.712, 6.154], [9.103, 5.179, 11.926], [2.182, 9.253, 9.321], [2.702, 5.34, 8.432], [0.164, 1.908, 12.611], [10.083, 3.88, 6.05], [0.035, 4.416, 12.222], [9.359, 0.531, 8.776], [7.016, 2.098, 5.927], [4.957, 0.007, 6.028], [5.346, 5.989, 5.478], [6.513, 0.741, 8.396], [1.21, 9.049, 8.06], [5.143, 7.518, 6.088], [9.977, 2.309, 6.395], [4.781, 6.241, 9.758], [10.416, 9.813, 12.31], [5.208, 4.0, 12.961], [9.336, 6.486, 6.111], [7.905, 10.429, 8.415], [4.049, 0.129, 10.176], [2.366, 6.455, 7.305], [0.948, 1.643, 6.061], [5.688, 10.292, 12.12], [6.269, 1.209, 9.929], [7.331, 5.355, 7.175], [9.141, 6.567, 12.709], [8.602, 1.874, 5.587], [3.984, 3.723, 10.133], [1.222, 7.476, 7.85], [6.362, 3.542, 5.526], [3.753, 7.246, 6.951], [2.174, 0.802, 6.741], [0.922, 3.294, 13.083], [5.979, 4.816, 6.456], [10.334, 9.829, 8.335], [5.356, 10.391, 7.625], [4.13, 4.898, 9.053], [1.809, 9.721, 6.712], [7.832, 4.277, 12.425], [3.929, 3.737, 11.851], [3.577, 0.885, 5.92], [9.519, 0.876, 10.357], [6.157, 6.263, 12.025], [6.51, 9.092, 15.344], [8.545, 7.534, 8.306], [7.342, 5.643, 23.675], [7.229, 4.64, 20.944], [2.09, 6.762, 23.971], [5.475, 9.358, 21.251], [2.254, 4.592, 18.291], [9.092, 1.51, 23.973], [9.081, 7.449, 21.78], [7.34, 8.169, 23.483], [6.735, 5.466, 14.527], [3.84, 4.178, 25.071], [3.832, 2.922, 23.488], [5.591, 8.135, 25.434], [2.09, 1.513, 23.973], [7.627, 2.188, 19.515], [5.592, 6.761, 23.966], [3.84, 9.428, 25.069], [2.093, 5.328, 25.501], [0.049, 4.649, 20.443], [0.013, 9.826, 20.261], [0.337, 8.168, 23.485], [5.735, 5.744, 20.13], [2.009, 0.125, 19.896], [3.766, 2.651, 21.273], [5.594, 5.327, 25.495], [0.339, 2.919, 23.49], [3.519, 9.212, 19.427], [7.212, 8.33, 21.268], [5.592, 1.511, 23.971], [9.091, 2.883, 25.443], [2.088, 8.135, 25.441], [5.591, 0.075, 25.498], [2.092, 0.077, 25.499], [3.84, 0.396, 23.679], [7.34, 2.919, 23.487], [5.594, 6.861, 21.839], [6.334, 6.088, 16.394], [7.272, 2.778, 21.372], [0.541, 2.997, 21.392], [3.839, 8.234, 21.22], [8.291, 6.115, 16.757], [5.582, 1.848, 21.826], [0.34, 9.424, 25.07], [7.341, 9.423, 25.068], [9.092, 0.074, 25.5], [4.435, 5.202, 16.218], [2.014, 6.834, 21.806], [4.705, 3.9, 19.956], [9.172, 0.813, 19.643], [0.667, 7.191, 19.519], [7.342, 0.394, 23.681], [1.868, 5.62, 20.041], [4.133, 4.085, 17.89], [9.09, 8.132, 25.437], [0.433, 8.169, 21.331], [2.326, 4.082, 21.325], [7.342, 4.177, 25.068], [3.495, 1.488, 19.716], [9.09, 5.326, 25.497], [0.482, 1.91, 19.681], [0.342, 4.176, 25.074], [2.033, 1.591, 21.847], [5.59, 2.886, 25.439], [9.286, 0.565, 17.773], [0.342, 0.392, 23.68], [0.343, 5.641, 23.681], [2.09, 2.886, 25.445], [9.093, 6.76, 23.968], [3.832, 8.171, 23.485], [9.137, 1.955, 21.752], [3.84, 5.645, 23.68], [7.092, 7.156, 19.616], [2.166, 9.364, 21.539], [5.554, 0.239, 18.708], [8.722, 4.672, 18.762], [3.819, 6.532, 19.868], [7.877, 9.789, 20.046], [1.049, 2.108, 17.11], [1.239, 7.511, 12.004], [9.097, 8.482, 18.005], [6.076, 5.06, 18.14], [2.586, 8.259, 17.518], [2.561, 5.734, 14.901], [6.076, 8.044, 16.54], [1.671, 10.371, 17.933], [1.175, 9.882, 14.554], [8.033, 8.75, 12.274], [3.99, 2.397, 17.017], [1.026, 3.419, 14.651], [4.64, 1.779, 14.704], [3.598, 5.467, 11.893], [6.041, 0.053, 15.778], [0.989, 3.495, 9.757], [9.746, 6.908, 15.057]]}, "run_times": ["melt and quench of 2 cells with the learned potential PET-MAD, 64 runs (165 atoms): 3,746 to 5,618 s each on 4 vCPUs (AMD EPYC).", "r²SCAN relaxation, 124 runs (165 atoms): 135 to 843 s each on 16 vCPUs (AMD EPYC, Intel Xeon).", "HSE06 single point, 4 runs (165 atoms): 507 to 550 s each on 16 vCPUs (AMD EPYC)."]}